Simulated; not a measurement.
{"formula": "Tl2NpI4Br2", "space_group": "C2/m", "property": "relaxed structure and formation energy", "method": {"name": "r²SCAN+rVV10", "program": "dft", "known_error": "On compounds of Pa to Cm in our tests, with or without rVV10, it missed over 50 measured formation enthalpies by 0.07 to 0.08 eV per atom and 147 volumes by 2.2% on average."}, "notes": ["A learned potential took the relaxation's first steps, and DFT finished it. No distortion of lower symmetry was looked for, except any that an order of spins or orbitals brings, so the crystal may be unstable against one.", "The values with spin–orbit coupling rest on a further run, with no atom moved and the spins started along c. All the others leave it out. With Pa to Cm we haven't tested the coupling's effect on the formation energy against measurement, and it can differ much between functionals and between programs.", "The hull is built from a list of measured and predicted phases of these elements, in the same method. Most of those were relaxed by a learned potential and then loosely by DFT, which in a few left the potential's cell as it was.", "In our tests the cohesive energies of Th to Cm missed by up to 1 eV per atom.", "Without spin–orbit coupling, which lowers free atoms of Tl, Pb, Bi and Po, the cohesive energy is too high.", "Our list of phases has no other structure of this formula, so none was compared.", "A partly filled 5f shell has several states in r²SCAN, and a calculation can end in one that is up to 0.1 eV per atom above the lowest, with another gap and another ranking of the magnetic orders.", "The moments on neptunium are the spins alone, without the orbital moment, which opposes the spin and is usually as large or larger. The real moments on neptunium, and their order, may be quite different, or they may vanish.", "Neptunium has no stable isotope, so this crystal is radioactive.", "Its gap is called direct or indirect in the zone of the magnetic cell, which is twice as large as the crystal's primitive cell and folds its bands. r²SCAN puts the filled 5f levels of neptunium too high and the empty ones too low, so the real gap may be much wider than r²SCAN's, as it was by 1.5 to 2 eV in our tests of three dioxides.", "r²SCAN+rVV10 can choose the wrong magnetic order, or give one to a crystal that really has none."], "structure": {"cell": {"a": 13.29, "b": 8.123, "c": 8.151, "beta": 127.02}, "sites": [["Tl", "4i", 0.241, 0, 0.7387], ["Np", "2a", 0, 0, 0], ["I", "8j", 0.0487, 0.2565, 0.3036], ["Br", "4i", 0.2494, 0, 0.162]], "relaxed_in": "r²SCAN+rVV10", "before_relaxation": {"source": "a calculated one from the Alexandria database", "space_group": "C2/m", "cell": {"a": 13.78, "b": 8.404, "c": 8.258, "beta": 124.03}, "sites": [["Tl", "4i", 0.2357, 0, 0.7042], ["Np", "2a", 0, 0, 0], ["I", "8j", 0.0553, 0.2512, 0.3023], ["Br", "4i", 0.2299, 0, 0.1176]]}}, "values": {"formation_energy_eV_per_atom": -1.093, "energy_above_hull_meV_per_atom": 31, "cohesive_energy_eV_per_atom": 3.14, "band_gap_eV": 1.44, "gap_is_direct": false, "least_direct_gap_eV": 1.48, "density_g_per_cm3": 6.21, "volume_Å3_per_atom": 39.03, "magnetic_order": "antiferromagnetic", "kind_of_order_is_decided_in_this_method": true, "net_moment_μB_per_formula_unit": 0.0, "formation_energy_with_spin_orbit_eV_per_atom": -1.046, "band_gap_with_spin_orbit_eV": 1.36, "dimensions_of_bonding": 3, "is_polar": false, "nearest_neighbours_Å": {"Np–Br": 2.73, "Np–I": 2.99, "Tl–Br": 3.38}, "neighbours": {"Tl": "1 Br at 3.38 Å and 4 I (2 at 3.54 and 2 at 3.61 Å) [2 more I at 4.21 Å]", "Np": "2 Br at 2.73 Å and 4 I at 2.99 Å [NpBr₂I₄ octahedron]", "I": "1 Np at 2.99 Å and 2 Tl at 3.54 and 3.61 Å", "Br": "1 Np at 2.73 Å and 1 Tl at 3.38 Å"}, "lowest_mixture_of_other_formulas": [{"formula": "Tl2NpI6", "space_group": "P2_1/c", "share_of_atoms": 0.333, "formation_energy_eV_per_atom": -0.984, "structure_is_from": "Alexandria"}, {"formula": "NpBr3", "space_group": "P6_3/m", "share_of_atoms": 0.296, "formation_energy_eV_per_atom": -1.952, "structure_is_from": "the Materials Project"}, {"formula": "TlI", "space_group": "Cmcm", "share_of_atoms": 0.222, "formation_energy_eV_per_atom": -0.724, "structure_is_from": "the Materials Project"}, {"formula": "TlI3", "space_group": "Pnma", "share_of_atoms": 0.148, "formation_energy_eV_per_atom": -0.383, "structure_is_from": "the Materials Project"}], "energy_above_that_mixture_meV_per_atom": 31}, "notes_on_the_results": {"notes": ["Through its 4 I and 1 Br, Tl shares edges with 2 Tl and 1 Np, and corners with 3 Np. Through its 4 I and 2 Br, Np shares edges with 2 Tl, and corners with 6 Tl.", "The formation energy is relative to hcp Tl, α-Np, solid I₂ and solid Br₂.", "The spins lie 7.8 Å or more apart and hardly couple, so they would be paramagnetic at all but the lowest temperatures."]}, "run_times": {"relaxation_and_ground_state": ["The learned potential PET-OMat, first guess at the structure, which DFT may not use (9 atoms): 8 s on 4 vCPUs (AMD EPYC).", "r²SCAN+rVV10 single point, 6 runs (9 atoms, spin-polarised): from 1.8 min (3×3×3 k-mesh, light settings) to 5.4 min (24 k-points) on 4 vCPUs (Intel Xeon), summing to 22 min.", "r²SCAN+rVV10 single point, 9 runs (spin-polarised, light settings): from 66 s (18 atoms, 18 k-points) to 2.5 min (18 atoms, 32 k-points) on 16 vCPUs (Intel Xeon), summing to 16 min.", "r²SCAN+rVV10 relaxation, 5 runs (spin-polarised): from 71 s (9 atoms, 3×3×3 k-mesh, 5 steps) to 7.9 min (18 atoms, 64 k-points, 2 steps) on 16 vCPUs (Intel Xeon), summing to 18 min.", "r²SCAN+rVV10 single point with band energies, 4 runs (18 atoms, spin-polarised): from 2.0 min (8 k-points, bands at 13 k-points) to 4.8 min (64 k-points, bands at 64 k-points) on 16 vCPUs (Intel Xeon), summing to 14 min.", "r²SCAN+rVV10+SOC single point with band energies (18 atoms, 8 k-points, bands at 13 k-points): 11 min on 16 vCPUs (Intel Xeon).", "Together these used 17 vCPU-hours."]}}